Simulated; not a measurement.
{"formula": "Y2RuSi", "space_group": "Amm2", "property": "band gap", "method": {"name": "HSE06, without phonons or spin–orbit coupling", "program": "dft", "known_error": "In our tests HSE06 closed several narrow gaps, of up to 0.3 eV, and an optical one of 0.75 eV. A zero can also be false where the real crystal has a lower symmetry."}, "structure": {"cell": {"a": 3.808, "b": 4.254, "c": 10.826}, "sites": [["Y", "2a", 0, 0, 0], ["Y", "2b", 0.5, 0, 0.2805], ["Ru", "2a", 0, 0, 0.7225], ["Si", "2b", 0.5, 0, 0.5826]], "relaxed_in": "r²SCAN", "starting_structure": "a calculated one from the Alexandria database"}, "values": {"band_gap_eV": 0.0}, "ground_state": {"method": "r²SCAN", "program": "dft", "energy_above_hull_meV_per_atom": 53, "band_gap_eV": 0.0, "magnetic_order": "none"}, "run_times": {"this_property": ["HSE06 single point with band energies (4 atoms, 192 k-points, bands at 9 k-points): 17 s on 16 vCPUs (AMD EPYC)."]}}